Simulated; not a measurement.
{"formula": "Au8ZnAl2", "space_group": "C2/m", "property": "optical response and colour of a metal", "method": {"name": "r²SCAN", "program": "dft", "known_error": "In our tests on 21 metals, its reflectance near 633 nm missed the measured one by 4 percentage points in the median, but by 19 to 28 in copper, TiN and AuAl₂, and in an earlier test by 38 in VN."}, "notes": ["The spectrum is that of independent particles, without local fields or spin–orbit coupling. The free electrons' damping isn't calculated, but taken as 0.1 eV. The transitions between bands are smeared by 0.1 eV, and their lifetimes, which would smooth peaks and dips, are left out.", "A reflectance is a flat surface's at normal incidence, and the colour is that of its mirror reflection in daylight. They and ε are means over polarisations. The film is free-standing and has that mean ε, and the sunlight is AM1.5G. The sphere is far smaller than the wavelength, and a value for a range is a mean over photon energy.", "r²SCAN puts the filled d bands of Au too high, so any transitions from them begin too low, in a true metal by some tenths of an eV.", "The lowest plasmon is taken as the first energy at which ε₁ rises through zero with an ε₂ under 2, or under 5 if that zero is sharp."], "caution": "The crystal's structure or ground state is in some doubt; see the notes after the results.", "values": {"unscreened_plasma_energy_of_free_electrons_eV": 5.88, "least_unscreened_plasma_energy_over_polarisations_eV": 5.58, "polarisation_of_plasmon_and_onset": "none, as they are those of the mean ε", "lowest_plasmon_eV": null, "interband_onset_eV": null, "reflectance_percent": {"450 nm": 72, "550 nm": 73, "633 nm": 74, "650 nm": 74}, "permittivity_at_633_nm": {"ε1": -19, "ε2": 23}, "interband_ε2": {"0.5 eV": 67, "0.75 eV": 48, "1 eV": 49, "1.25 eV": 52, "1.5 eV": 41, "2 eV": 21, "3 eV": 7.3, "5 eV": 4.8}, "plasmonic_quality_−ε1/ε2_at_633_nm": 0.83, "colour_CIELAB": {"L*": 88, "a*": 0, "b*": 1, "C*": 1}, "sunlight_absorbed_by_an_opaque_piece_percent": 27, "daylight_through_a_10_nm_film_percent": 20, "width_of_hyperbolic_range_eV": 0.0, "absorption_of_a_small_sphere_in_water_um2_per_um3": {"400 to 700 nm": 14, "700 to 1350 nm": 2.9}, "mean_interband_ε2_from_800_to_2500_nm": 50}, "structure": {"cell": {"a": 17.395, "b": 3.352, "c": 6.935, "beta": 109.09}, "sites": [["Au", "4i", 0.0842, 0, 0.4343], ["Au", "4i", 0.1747, 0, 0.9905], ["Au", "4i", 0.3019, 0, 0.6684], ["Au", "4i", 0.4549, 0, 0.237], ["Zn", "2a", 0, 0, 0], ["Al", "4i", 0.3141, 0, 0.3018]], "relaxed_in": "r²SCAN", "starting_structure": "a calculated one from the Alexandria database"}, "ground_state": {"method": "r²SCAN", "program": "dft", "energy_above_hull_meV_per_atom": 42, "magnetic_order": "none"}, "notes_on_the_results": {"notes": ["The free electrons' plasma energy is 5.88 eV (6.1 along b, 5.9 at 14° from a and 5.6 at 33° from c). The mean ε₁ first rises through zero at 9.77 eV, but with an ε₂ of 2.5 that is too damped to count as a plasmon. With such a loss a zero counts only if its width is under a fifth of its energy, and this one's width is 8.81 eV. The mean ε has no plasmon up to 21 eV.", "The mean ε₂ of the transitions between bands is already over 1 at 0.3 eV, the lowest energy that is looked at, so no onset is given.", "The absorption of a small sphere of it in water has no strong, clear peak between 0.5 and 5 eV, but rises to 84 μm² per μm³ by 5 eV. The sphere's plasmon needs ε₁ near −3.5 and a small ε₂.", "From 5.34 eV to 6.83 eV, ε₁ is negative for one polarisation and positive for another. But to count as hyperbolic it has to be larger in size than ε₂ in both, and no such range is 0.05 eV wide. Within that stretch it comes nearest at 6.27 eV, where ε is −0.25 + 4.1i along b and 0.28 + 4.7i at 7° from c.", "The remaining notes are on the crystal's structure and ground state.", "Started from a learned potential's guess instead, DFT relaxes the crystal into another form, with space group C2/m and 16.81 Å³ per atom, which is 24 meV per atom lower.", "Another structure of this formula, one from Alexandria in space group P-1, lies 33 meV per atom below the crystal."]}, "run_times": {"this_property": ["r²SCAN single point with independent-particle optics (11 atoms, 405 k-points, 144 bands, k·p interpolation between the k-points): 42 s on 16 vCPUs (AMD EPYC)."]}}